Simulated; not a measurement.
{"formula": "VRhPdZn", "space_group": "P4mm", "property": "Bader charges", "method": {"name": "r²SCAN, with Bader's analysis of the density", "program": "our DFT code", "known_error": "In our tests on over 100 crystals, our DFT code's and VASP's mean charges of an element differed by 0.01 e in the median, and by about 0.3 e at most, in perchlorates, where our DFT code's match a calculation with all the electrons."}, "notes": ["A Bader charge is not an oxidation state: in a salt it's usually smaller, and in an alloy it also counts how the atoms share the space.", "Our own script averages the atoms' charges, and gives any maximum of the density on a bond between two like atoms of a non-metal or metalloid to those atoms.", "Electrons between the atoms, as in an electride, count as an atom's unless the density has a maximum there.", "The remaining notes are on the crystal's structure and ground state.", "A non-collinear magnetic order, of which none was calculated, may be lower.", "r²SCAN can give a metal moments that are too large, or that the real one lacks, and can choose the wrong order."], "caution": "The crystal's structure or ground state is in some doubt; see the notes after the results.", "structure": {"cell": {"a": 2.822, "c": 6.952}, "sites": [["V", "1a", 0, 0, 0], ["Rh", "1b", 0.5, 0.5, 0.2312], ["Pd", "1b", 0.5, 0.5, 0.7323], ["Zn", "1a", 0, 0, 0.4803]], "relaxed_in": "r²SCAN", "starting_structure": "a calculated one from the Alexandria database"}, "values": {"mean_charges_e": {"V": 1.15, "Rh": -0.83, "Pd": -0.7, "Zn": 0.39}, "mean_basin_volumes_Å3": {"V": 9.9, "Rh": 16.8, "Pd": 17.4, "Zn": 11.3}}, "ground_state": {"method": "r²SCAN", "program": "our DFT code", "energy_above_hull_meV_per_atom": 70, "magnetic_order": "antiferromagnetic"}, "notes_on_the_results": {"notes": ["The remaining notes are on the crystal's structure and ground state.", "In its magnetic order, a distortion shifts atoms by up to 0.06 Å, which is averaged out in the structure that is given."]}, "run_times": {"this_property": ["Our DFT code, r²SCAN single point with Bader charges (16 atoms, 1,152 k-points, spin-polarised): 2.3 min on 16 vCPUs (AMD EPYC)."]}}